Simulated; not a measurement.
{"formula": "ZrSe3", "space_group": "P2_1/m", "property": "an insulator's onset of absorption, refractive index and limiting solar efficiency", "method": {"name": "an absorption spectrum, starting from the crystal as relaxed in r²SCAN+rVV10", "program": "dft", "settings": {"gap": "G0W0", "wavelength": 589, "thickness": 500}, "run_in": "r²SCAN+rVV10", "by_quantity": ["optical gap: r²SCAN+rVV10 with independent particles and G₀W₀'s gap, where absorption reaches 1 per μm; by direct transitions alone, 0.52 eV above the indirect gap", "band gap: G₀W₀ from r²SCAN", "birefringence: r²SCAN+rVV10 with independent particles and G₀W₀'s gap, at long wavelengths; in size", "electronic permittivity: r²SCAN+rVV10 with independent particles and G₀W₀'s gap; a mean over directions", "refractive index: r²SCAN+rVV10 with independent particles and G₀W₀'s gap, at long wavelengths; a mean over directions"], "in_general": "Direct transitions are summed as independent particles, usually on r²SCAN's bands, and all are moved by one shift, to the chosen method's least direct gap. Excitons, local fields, phonons and spin–orbit coupling are left out. Abbe numbers are typically a quarter too high, and absorption near the edge is often only half the measured. The DFT code gives the shifted dielectric function and the gap's transitions, from few k-points, since it interpolates by k·p theory. Our own scripts work out the absorption, indices, Kane energy and a film's limiting efficiency under NREL's ASTM G173 spectrum.", "caveats": ["A shift to G₀W₀'s gap, with no excitons to draw the absorption back down, tends to make the index and its dispersion too low, most where the gap is wide."]}, "notes": ["Local fields would lower the index and the absorption most for light polarised perpendicular to its layers.", "A shift to G₀W₀'s gap, with no excitons to draw the absorption back down, tends to make the index and its dispersion too low, most where the gap is wide. Our tests of the index and the Abbe number were with HSE06's gap."], "values": {"photon_energy_at_which_absorption_reaches_1_per_μm_in_eV": "1.82 (by direct transitions alone, 0.52 eV above the indirect gap)", "height_of_the_onset_of_absorption_above_the_band_gap_in_eV": 0.52, "Kane_energy_of_the_transition_across_the_least_direct_gap_in_eV": 0.0, "spread_of_the_onset_of_absorption_between_polarisations_in_eV": 0.28, "absorption_coefficient_at_589_nm_in_per_μm": 4.16, "limiting_solar_efficiency_of_a_film_500_nm_thick_in_%": 17.5, "refractive_index_at_589_nm": 3.69, "refractive_index_at_589_nm_if_that_lies_below_the_direct_gap": null, "long-wave_refractive_index_by_independent_particles": 3.04, "electronic_permittivity_by_independent_particles": 9.23, "birefringence_at_589_nm": 0.839, "birefringence_at_589_nm_if_that_lies_below_the_direct_gap": null, "long-wave_birefringence_by_independent_particles": 0.575, "Abbe_number": null, "band_gap_by_G₀W₀_to_which_the_spectrum_is_moved_in_eV": 1.3}, "structure": {"cell": {"a": 5.438, "b": 3.762, "c": 9.494, "beta": 97.56}, "sites": [["Zr", "2e", 0.2144, 0.25, 0.3435], ["Se", "2e", 0.0446, 0.25, 0.8267], ["Se", "2e", 0.6141, 0.25, 0.8326], ["Se", "2e", 0.737, 0.25, 0.4456]], "relaxed_in": "r²SCAN+rVV10", "starting_structure": "a measured one from the Crystallography Open Database"}, "notes_on_the_results": {"notes": ["Optical spectrum by independent particles, in the DFT code with r²SCAN+rVV10, without excitons, local fields, phonons or spin–orbit coupling. Every transition is moved up by 0.67 eV, which makes the least direct gap the same as in G₀W₀ from r²SCAN, 1.56 eV. The band gap in G₀W₀ from r²SCAN is 1.30 eV, and without phonons nothing is absorbed between the two.", "The transition across r²SCAN+rVV10's least direct gap, at the zone-boundary point k = (0.5, 0, 0), is forbidden or nearly so: its Kane energy 2|p|²/m is under 0.01 eV. The first one at that point whose mean Kane energy is 1 eV or more lies 1.87 eV higher.", "Averaged over polarisations, absorption reaches 1 per μm (10⁴ cm⁻¹) at 1.82 eV, which is 0.52 eV above the band gap of 1.30 eV, and 10 per μm at 2.26 eV. At 589 nm (2.10 eV) it is 4.2 per μm.", "Some polarisation reaches 1 per μm at 1.78 eV, and at 2.06 eV all of them do, a spread of 0.28 eV. The first polarisation lies along a and the last perpendicular to the ab plane, 89° apart.", "Up to 9 eV, the mean ε₂ has peaks of 17 at 4.6 eV and 10 at 6.2 eV.", "With the ions held, the mean permittivity is 9.23 in the static limit, for a long-wave index of 3.04 and a birefringence of 0.575. At 589 nm the mean refractive index is 3.69 (3.12 perpendicular to the ab plane, 3.93 along a and 3.96 along b), with a birefringence of 0.839. That photon's energy lies above the direct gap, so the index there is the real part of a complex one, and can change fast with the wavelength. The mean index doesn't rise from 656 nm to 486, where it is 3.48 and 3.48, so it has no Abbe number.", "Sunlight (AM1.5G) offers 35.9 mA/cm² above the band gap of 1.30 eV, of which a film 500 nm thick on a mirror, with no reflection at its front, absorbs 19.3 by direct transitions. With only the radiative loss of a perfect absorber with that gap, the film's efficiency would be 17.5%."]}, "run_times": {"this_calculation": ["G₀W₀@r²SCAN quasiparticle energies with their ground state, 3 runs (8 atoms): from 17 s (40 k-points, 497 bands, 100 eV screening cutoff) to 68 s (72 k-points, 497 bands, 100 eV screening cutoff) on 16 vCPUs, summing to 1.8 min.", "G₀W₀@r²SCAN quasiparticle energies with their ground state, 3 runs (8 atoms, 4 k-points): from 48 s (497 bands, 100 eV screening cutoff) to 2.3 min (987 bands, 165 eV screening cutoff) on 4 vCPUs (Intel Xeon), summing to 4.2 min.", "r²SCAN+rVV10 single point with band energies (8 atoms, 120 k-points, bands at 35 k-points): 21 s on 4 vCPUs (Intel Xeon).", "r²SCAN+rVV10 single point with independent-particle optics, 2 runs (8 atoms, 168 k-points): 1.7 min (1 k-point for the optics, 23 empty bands) and 17 min (46 empty bands) on 4 vCPUs (Intel Xeon).", "Together these used 2.0 vCPU-hours."]}}